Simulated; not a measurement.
{"material": "amorphous Zn₆₁In₃₃W₆ oxide", "nominal_atomic_percent": {"In": 14.44, "O": 56.24, "W": 2.63, "Zn": 26.7}, "how_its_cells_were_made": "The learned potential PET-MAD-S 1.6 cooled 6 melts of about 102 atoms (starting temperature 2700 to 3100 K) at 59 to 68 K/ps, with its pressure corrected to DFT's, to 45% of their starting temperature, and then to 300 K in a few ps. VASP, in r²SCAN+rVV10 without spin, then relaxed each glass's atoms and volume at 0 K. Springs kept the hot anions from pairing. So fast a quench leaves more disorder than a real glass has, and the composition may really crystallise or unmix.", "cell": "Number 5 of 6. One cell's values scatter about the glass's.", "atoms_in_the_cell": {"In": 16, "O": 58, "W": 2, "Zn": 28}, "structure": {"method": "A learned potential's quench, last relaxed in r²SCAN+rVV10 by our DFT code.", "cubic_cell_side_angstrom": 11.007, "positions_angstrom": {"In": [[1.48, 8.59, 9.07], [8.38, 9.56, 9.61], [5.9, 4.65, 10.88], [2.79, 2.21, 4.67], [6.99, 8.6, 6.74], [0.38, 4.86, 9.17], [10.96, 5.02, 2.11], [8.57, 1.71, 2.04], [5.36, 4.23, 2.91], [4.87, 2.83, 7.55], [9.56, 6.71, 7.45], [2.57, 0.26, 7.29], [6.14, 7.32, 3.98], [10.31, 10.33, 7.12], [8.44, 10.38, 4.23], [7.62, 1.33, 7.13]], "O": [[5.59, 3.11, 9.54], [10.15, 10.59, 9.22], [10.2, 1.42, 0.79], [0.31, 2.7, 8.96], [11.0, 7.04, 8.93], [2.3, 1.43, 0.25], [7.43, 5.69, 4.68], [1.89, 8.73, 3.39], [2.97, 10.2, 9.11], [6.94, 3.29, 6.97], [5.06, 1.14, 0.37], [10.85, 3.91, 5.36], [0.7, 8.55, 0.01], [6.44, 8.85, 8.79], [1.52, 3.69, 1.72], [9.53, 6.73, 2.38], [10.61, 6.8, 5.62], [4.75, 4.98, 7.27], [9.46, 1.1, 3.79], [2.87, 6.85, 1.46], [8.93, 8.81, 7.56], [6.16, 7.99, 2.02], [6.93, 5.26, 1.7], [4.17, 2.48, 3.12], [4.55, 5.89, 3.86], [1.01, 5.88, 3.65], [4.47, 9.4, 0.33], [4.32, 4.18, 1.08], [3.31, 7.67, 8.4], [7.36, 2.65, 0.44], [5.29, 7.89, 5.8], [9.34, 3.75, 2.26], [1.27, 1.43, 6.02], [2.43, 6.98, 5.46], [4.49, 1.66, 5.81], [1.34, 5.32, 7.23], [2.57, 4.24, 5.12], [7.01, 10.7, 5.9], [7.32, 10.92, 10.76], [2.42, 4.69, 9.83], [6.89, 2.83, 3.38], [7.72, 5.1, 9.95], [9.59, 1.2, 6.65], [3.13, 2.01, 8.22], [8.25, 1.96, 9.14], [10.45, 5.29, 0.07], [7.26, 0.03, 2.54], [6.0, 0.85, 8.51], [5.15, 6.5, 10.19], [4.77, 10.56, 3.38], [9.74, 4.64, 7.82], [10.45, 9.84, 5.0], [3.4, 10.08, 5.78], [8.39, 7.79, 10.7], [1.71, 0.93, 3.3], [1.17, 9.42, 7.14], [7.46, 6.58, 7.47], [7.89, 8.4, 4.62]], "W": [[1.01, 5.23, 5.48], [6.48, 1.47, 10.24]], "Zn": [[2.58, 5.05, 0.75], [6.97, 6.92, 9.39], [0.85, 1.79, 1.61], [1.56, 8.42, 1.59], [10.87, 2.64, 7.02], [3.94, 5.65, 5.72], [0.15, 0.69, 4.52], [7.82, 7.06, 1.45], [8.09, 4.39, 3.5], [8.16, 3.84, 8.55], [6.71, 5.14, 6.44], [9.26, 7.06, 4.22], [2.15, 2.62, 9.7], [4.59, 7.49, 0.82], [10.27, 7.25, 10.82], [2.77, 6.84, 3.44], [4.6, 8.96, 9.33], [3.48, 8.28, 6.53], [3.43, 10.97, 10.83], [2.89, 10.34, 3.67], [10.07, 1.43, 9.89], [3.54, 2.4, 1.31], [5.75, 1.27, 3.24], [3.72, 5.82, 8.81], [5.13, 10.84, 5.37], [5.84, 9.97, 1.68], [8.65, 4.39, 0.5], [0.88, 8.48, 5.19]]}}, "density": {"method": "The volume that VASP's r²SCAN+rVV10 gave after the learned potential's quench.", "known_error": "It was 4% from the measured density (root mean square) in 45 oxide glasses and dense films.", "g_per_cm3": 6.18}, "thermal_conductivity": {"method": "Calculated by the harmonic theory of Allen and Feldman, in r²SCAN+rVV10 without spin, by our plane-wave PAW DFT code. That relaxed the cell's atoms again at its volume, to 0.003 eV/Å, and found its force constants by perturbation theory, at 500 eV and Γ. They were interpolated to 4×4×4 wavevectors, with the long-ranged forces of the Born charges. A mode's diffusivity sums its couplings to the others by the heat flux, and we gave that sum's delta function a Gaussian's standard deviation of 0.91 meV, which is four spacings of the lower half of the modes. The modes have Bose–Einstein statistics, and the structure is frozen at every temperature. Anharmonicity, the long free paths of sound waves, any electrons' heat and a film's interfaces are left out.", "known_error": "It usually reads low, and it failed its check on films. For about 55 bulk oxide glasses at room temperature, it gave a median 0.8 of the measured value, and 0.65 to 1.1 for eight in ten. About a quarter of those were measured as diffusivities, which we multiplied by our own heat capacities. For 19 oxide and nitride films the median was 0.8 too, but that range was 0.5 to 1.6, and it predicted the changes between one laboratory's films no better than assuming none. In–Zn and In–Ga–Zn oxides read 0.45 to 0.75, and no oxide of Hf or Zr could be checked. Other temperatures are nearly unchecked, and the cold values can be much lower still, as Si₃N₄'s was at 100 K.", "at_300_k_w_per_m_k": 0.731, "along_x_y_and_z_at_300_k_w_per_m_k": [0.745, 0.699, 0.749], "by_temperature_w_per_m_k": {"100 K": 0.43, "150 K": 0.552, "200 K": 0.636, "250 K": 0.692, "300 K": 0.731, "400 K": 0.778, "500 K": 0.802, "600 K": 0.817}}, "dielectric_response": {"method": "Perturbation theory in r²SCAN+rVV10 by our DFT code, on a shifted 2×2×2 mesh, with the ions' part from the harmonic modes at Γ. One soft mode can dominate that part in a cell.", "known_error": "These weren't themselves checked against measurements. In 356 oxide cells both constants were a median 2% above those of a method in VASP, whose static constant erred by about 25% against measured oxides. That one was 1.6 to 1.8 times too high for five of nine films with much La or Zr, and only 0.4 to 0.6 of the four highest measured constants, those of Nb₂O₅, SrTa₂O₆, LaLuO₃ and a bismuth borate.", "electronic_dielectric_constant": 4.34, "static_dielectric_constant": 15.6, "mean_born_charges_e": {"In": 3.15, "O": -2.11, "W": 6.18, "Zn": 2.13}}, "run_times": ["r²SCAN+rVV10 relaxation, perturbation theory with a field and Allen–Feldman sums in our DFT code (104 atoms): 720 s on 16 vCPUs (AMD EPYC)."]}